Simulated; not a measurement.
{"formula": "KMoOCl4", "space_group": "P2_1/c", "property": "relaxed structure and formation energy", "method": {"name": "r²SCAN+U+rVV10 (U = 2.7 eV on Mo)", "program": "dft", "known_error": "On oxides and halides with a U in our tests, it missed measured formation enthalpies by 0.03 eV per atom and volumes by 2% on average. Its competing phases and elements may have used any of our builds. Put on one zero, their energies agreed within 0.13 meV per atom in nine of ten, but about one magnetic run in fifty ended in another state."}, "notes": ["The hull is built from a list of measured and predicted phases of these elements, in the same method. Most of those were relaxed by a learned potential and then loosely by DFT, which in a few left the potential's cell as it was.", "The energies of the metals with a U, and of O₂, F₂ and Cl₂, each have a shift that is fitted to measured formation enthalpies.", "A label such as K1 counts that element's sites, in the structure's order.", "The formation energy is relative to bcc K, Mo's fitted energy, O₂'s fitted energy and Cl₂'s fitted energy.", "Our list of phases has no other structure of this formula, so none was compared.", "r²SCAN+U+rVV10 can choose the wrong magnetic order, or give one to a crystal that really has none.", "A U can give moments to a compound with one d electron that really has none, as it does the metal SrVO₃, and VO₂, whose ions really pair."], "caution": "Some of these results are doubtful; see the notes after them.", "values": {"formation_energy_eV_per_atom": -1.595, "energy_above_hull_meV_per_atom": 0, "band_gap_eV": 2.75, "gap_is_direct": true, "least_direct_gap_eV": 2.75, "density_g_per_cm3": 2.88, "volume_Å3_per_atom": 24.1, "magnetic_order": "antiferromagnetic", "kind_of_order_is_decided_in_this_method": false, "net_moment_μB_per_formula_unit": 0.0, "dimensions_of_bonding": 3, "is_polar": false, "nearest_neighbours_Å": {"Mo–O": 1.66, "Mo–Cl": 2.36, "K–O": 2.88, "K–Cl": 3.15}, "neighbours": {"K1": "10 Cl at 3.21 to 3.75 Å", "K2": "2 O at 2.88 and 2.97 Å and 6 Cl at 3.15 to 3.33 Å [KO₂Cl₆ cube; 1 more Cl at 3.75 Å]", "Mo1 and Mo2": "1 O at 1.66 Å and 5 Cl (4 at 2.36 to 2.41 and 1 at 2.99 to 3.05 Å) [MoOCl₅ octahedron, uneven bonds, angles 76 to 105°]", "O1 and O2": "1 Mo at 1.66 Å and 1 K at 2.88 to 2.97 Å", "Cl1, Cl3, Cl4, Cl6 and Cl8": "1 Mo at 2.36 to 2.38 Å and 2 K at 3.15 to 3.51 Å", "Cl2": "2 Mo at 2.41 and 3.05 Å (121° apart) and 2 K at 3.51 and 3.54 Å", "Cl5": "1 Mo at 2.37 Å and 3 K (1 at 3.21, 1 at 3.27 and 1 at 3.75 Å)", "Cl7": "2 Mo at 2.40 and 2.99 Å and 1 K at 3.27 Å"}, "lowest_mixture_of_other_formulas": [{"formula": "K2MoCl6", "space_group": "I4/m", "share_of_atoms": 0.643, "formation_energy_eV_per_atom": -1.676, "structure_is_from": "our own calculations"}, {"formula": "MoO2Cl2", "space_group": "Cc", "share_of_atoms": 0.357, "formation_energy_eV_per_atom": -1.425, "structure_is_by_analogy": true}], "energy_above_that_mixture_meV_per_atom": -8}, "structure": {"cell": {"a": 6.546, "b": 9.015, "c": 22.897, "beta": 92.59}, "sites": [["K", "4e", 0.1747, 0.2147, 0.034], ["K", "4e", 0.2469, 0.0098, 0.2643], ["Mo", "4e", 0.222, 0.6079, 0.1193], ["Mo", "4e", 0.286, 0.0197, 0.863], ["O", "4e", -0.0012, 0.5349, 0.135], ["O", "4e", 0.5071, 0.543, 0.3407], ["Cl", "4e", 0.0486, 0.672, 0.339], ["Cl", "4e", 0.1158, 0.6422, 0.5953], ["Cl", "4e", 0.1615, 0.1477, 0.7788], ["Cl", "4e", 0.2387, 0.5665, 0.0179], ["Cl", "4e", 0.2849, 0.5744, 0.4596], ["Cl", "4e", 0.3431, 0.6939, 0.2122], ["Cl", "4e", 0.3776, 0.2535, 0.9072], ["Cl", "4e", 0.4406, 0.1008, 0.6328]], "relaxed_in": "r²SCAN+U+rVV10 (U = 2.7 eV on Mo)", "before_relaxation": {"source": "a calculated one from the Materials Project", "space_group": "P2_1/c", "cell": {"a": 6.882, "b": 9.3, "c": 23.901, "beta": 93.3}, "sites": [["K", "4e", 0.1908, 0.2171, 0.0341], ["K", "4e", 0.2469, 0.0151, 0.2632], ["Mo", "4e", 0.2257, 0.6126, 0.1213], ["Mo", "4e", 0.2754, 0.0182, 0.8641], ["O", "4e", 0.0095, 0.54, 0.1372], ["O", "4e", 0.4912, 0.5464, 0.3432], ["Cl", "4e", 0.0471, 0.6695, 0.3405], ["Cl", "4e", 0.1267, 0.6443, 0.5974], ["Cl", "4e", 0.1558, 0.1415, 0.7816], ["Cl", "4e", 0.2383, 0.5701, 0.0235], ["Cl", "4e", 0.2704, 0.5706, 0.458], ["Cl", "4e", 0.3492, 0.6981, 0.2107], ["Cl", "4e", 0.3674, 0.2466, 0.9054], ["Cl", "4e", 0.4398, 0.0894, 0.6342]]}}, "notes_on_the_results": {"notes": ["DFT reaches this structure both by itself and after a learned potential has taken the relaxation's first steps. No distortion of lower symmetry was looked for, except any that an order of spins or orbitals brings, so the crystal may be unstable against one.", "The lowest orders that were compared lie within 1 meV per magnetic atom of each other, so in this method the crystal would order only below about 10 K, if at all, unless other pairs of spins couple more strongly.", "Through its 1 O and 5 Cl, each Mo shares corners with 2 Mo (Mo–Cl–Mo 119 to 121°). That count leaves out K.", "The relaxed crystal is itself among the listed phases, one from the Materials Project, and the Materials Project or the COD lists a sample in its space group.", "The magnetic order is undecided, since the lowest states are too close to rank with confidence.", "The gap depends on the order: in r²SCAN+U+rVV10 and on the same k-points, another state, with a net moment of 0.5 μB per formula unit, has a gap that is 0.08 eV narrower.", "Occupations of the d shells' natural orbitals, out of 1 for each spin, with U = 2.7 eV on Mo: Mo1, majority 0.98, 0.44, 0.42, 0.40, 0.39 and minority 0.41, 0.40, 0.34, 0.33, 0.17; Mo2, majority 0.98, 0.44, 0.42, 0.40, 0.39 and minority 0.41, 0.40, 0.33 × 2, 0.17.", "The electrons with a U may settle in several states, and this is the lowest that a search found in this cell.", "The band gap is direct, at the zone-boundary point k = (0, 0.5, 0). Here k is in the reciprocal axes of the conventional cell.", "The gap in r²SCAN+U+rVV10 may be too narrow, but a U on Mo or W can also open a gap in a crystal that is really a metal."]}, "run_times": {"relaxation_and_ground_state": ["The learned potential PET-MAD, first guess at the structure, which DFT may not use (56 atoms): 22 s on 4 vCPUs (AMD EPYC).", "r²SCAN+U+rVV10 single point, 56 runs: from 14 s (56 atoms, 8 k-points, light settings) to 2.5 min (56 atoms, 36 k-points, spin-polarised) on 16 vCPUs (AMD EPYC), summing to 32 min.", "r²SCAN+U+rVV10 search for the lowest filling of the orbitals, 3 runs (56 atoms, 4 k-points, spin-polarised, light settings): 58 s to 2.3 min each on 16 vCPUs (AMD EPYC), summing to 5.4 min.", "r²SCAN+U+rVV10 relaxation, 2 runs (56 atoms, spin-polarised, 7 steps): 41 s (9 k-points) and 61 s (8 k-points) on 16 vCPUs (AMD EPYC).", "r²SCAN+U+rVV10 single point with band energies, 3 runs (56 atoms, 36 k-points, spin-polarised): from 2.4 min (bands at 10 k-points) to 3.2 min (bands at 17 k-points) on 16 vCPUs (AMD EPYC), summing to 8.1 min.", "Together these used 13 vCPU-hours."]}}